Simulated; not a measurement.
{"formula": "Y2ScPt3Si4", "space_group": "P-4m2", "property": "Bader charges", "method": {"name": "r²SCAN, with Bader's analysis of the density", "program": "our DFT code", "known_error": "In our tests on over 100 crystals, our DFT code's and VASP's mean charges of an element differed by 0.01 e in the median, and by about 0.3 e at most, in perchlorates, where our DFT code's match a calculation with all the electrons."}, "notes": ["Sites are numbered by element in the order of the structure's list, and are given only where an element's atoms differ by 0.05 e or more.", "A Bader charge is not an oxidation state: in a salt it's usually smaller, and in an alloy it also counts how the atoms share the space.", "Our own script averages the atoms' charges, and gives any maximum of the density on a bond between two like atoms of a non-metal or metalloid to those atoms.", "Electrons between the atoms, as in an electride, count as an atom's unless the density has a maximum there.", "The values leave out spin–orbit coupling."], "structure": {"cell": {"a": 4.116, "c": 10.641}, "sites": [["Y", "2g", 0, 0.5, 0.2603], ["Sc", "1a", 0, 0, 0], ["Pt", "1b", 0.5, 0.5, 0], ["Pt", "2g", 0, 0.5, 0.6188], ["Si", "1c", 0.5, 0.5, 0.5], ["Si", "1d", 0, 0, 0.5], ["Si", "2g", 0, 0.5, 0.8453]], "relaxed_in": "r²SCAN", "starting_structure": "a calculated one from the Alexandria database"}, "values": {"mean_charges_e": {"Y": 1.78, "Sc": 1.54, "Pt": -2.12, "Si": 0.31}, "charges_of_unlike_sites_e": {"Pt1": -1.6, "Pt2": -2.38, "Si1": 1.17, "Si2": 1.16, "Si3": -0.55}, "mean_basin_volumes_Å3": {"Y": 15.4, "Sc": 10.6, "Pt": 26.0, "Si": 15.2}}, "ground_state": {"method": "r²SCAN", "program": "our DFT code", "energy_above_hull_meV_per_atom": 89, "magnetic_order": "none"}, "run_times": {"this_property": ["Our DFT code, r²SCAN single point with Bader charges (10 atoms, 486 k-points): 56 s on 4 vCPUs (Intel Xeon)."]}}